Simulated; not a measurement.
{"formula": "ScRh3P2", "space_group": "C2/m", "property": "optical response and colour of a metal", "method": {"name": "r²SCAN", "program": "dft", "known_error": "In our tests on 21 metals, its reflectance near 633 nm missed the measured one by 4 percentage points in the median, but by 19 to 28 in copper, TiN and AuAl₂, and in an earlier test by 38 in VN."}, "notes": ["The spectrum is that of independent particles, without local fields or spin–orbit coupling. The free electrons' damping isn't calculated, but taken as 0.1 eV. The transitions between bands are smeared by 0.1 eV, and their lifetimes, which would smooth peaks and dips, are left out.", "A reflectance is a flat surface's at normal incidence, and the colour is that of its mirror reflection in daylight. They and ε are means over polarisations. The film is free-standing and has that mean ε, and the sunlight is AM1.5G. The sphere is far smaller than the wavelength, and a value for a range is a mean over photon energy.", "The lowest plasmon is taken as the first energy at which ε₁ rises through zero with an ε₂ under 2, or under 5 if that zero is sharp. The strongest peak of energy loss can lie far higher. Over 8 eV ε₁ often grazes zero, so the plasmon can be many eV wide, and another zero could have counted. Its energy hasn't been tested against measurement."], "values": {"unscreened_plasma_energy_of_free_electrons_eV": 2.21, "least_unscreened_plasma_energy_over_polarisations_eV": 1.12, "polarisation_of_plasmon_and_onset": "in the direction in which the crystal conducts best", "lowest_plasmon_eV": 20.6, "interband_onset_eV": null, "reflectance_percent": {"450 nm": 47, "550 nm": 51, "633 nm": 52, "650 nm": 52}, "permittivity_at_633_nm": {"ε1": 6.6, "ε2": 23}, "interband_ε2": {"0.5 eV": 46, "0.75 eV": 30, "1 eV": 30, "1.25 eV": 25, "1.5 eV": 25, "2 eV": 22, "3 eV": 16, "5 eV": 8.6}, "colour_CIELAB": {"L*": 77, "a*": -1, "b*": 3, "C*": 3}, "sunlight_absorbed_by_an_opaque_piece_percent": 47, "daylight_through_a_10_nm_film_percent": 22, "width_of_hyperbolic_range_eV": 0.0, "absorption_of_a_small_sphere_in_water_um2_per_um3": {"400 to 700 nm": 12, "700 to 1350 nm": 4.3}, "mean_interband_ε2_from_800_to_2500_nm": 29}, "structure": {"cell": {"a": 15.561, "b": 3.78, "c": 9.429, "beta": 107.78}, "sites": [["Sc", "2a", 0, 0, 0], ["Sc", "4i", 0.1526, 0, 0.6889], ["Rh", "2d", 0, 0.5, 0.5], ["Rh", "4i", 0.0357, 0, 0.3179], ["Rh", "4i", 0.2215, 0, 0.3909], ["Rh", "4i", 0.3207, 0, 0.0495], ["Rh", "4i", 0.3793, 0, 0.8019], ["P", "4i", 0.1961, 0, 0.1314], ["P", "4i", 0.3626, 0, 0.5466], ["P", "4i", 0.456, 0, 0.2199]], "relaxed_in": "r²SCAN", "starting_structure": "a calculated one from the Alexandria database"}, "ground_state": {"method": "r²SCAN", "program": "dft", "energy_above_hull_meV_per_atom": 46, "magnetic_order": "none"}, "notes_on_the_results": {"notes": ["The free electrons' plasma energy is 2.21 eV (2.6 along b, 2.6 at 5° from a and 1.1 nearly perpendicular to the ab plane). The plasmon is given for light polarised in the direction in which the crystal conducts best. That polarisation's ε₁ first rises through zero at 0.55 eV, but with an ε₂ of 45 that is too damped to count as a plasmon. The lowest zero that is sharp, or has little loss, is the plasmon at 20.60 eV.", "For light polarised in the direction in which the crystal conducts best, the ε₂ of the transitions between bands is already over 1 at 0.3 eV, the lowest energy that is looked at, so no onset is given. A clear window, in which it stays under 1 just above the plasmon, is looked for only where the plasmon lies under 5 eV.", "At 633 nm, depending on the polarisation, the reflectance runs from 47 to 55%, a contrast of 7 points by the unrounded values.", "The absorption of a small sphere of it in water has no strong, clear peak between 0.5 and 5 eV, but rises to 56 μm² per μm³ by 5 eV. The sphere's plasmon needs ε₁ near −3.5 and a small ε₂.", "From 5.42 eV to 7.61 eV, ε₁ is negative for one polarisation and positive for another, and that is the widest of several such stretches. But to count as hyperbolic it has to be larger in size than ε₂ in both, and no such range is 0.05 eV wide. Within that stretch it comes nearest at 6.36 eV, where ε is −0.95 + 6.8i at 45° from c and 0.82 + 5.9i along b."]}, "run_times": {"this_property": ["r²SCAN single point with independent-particle optics (18 atoms, 288 k-points, 250 bands, k·p interpolation between the k-points): 2.8 min on 16 vCPUs (Intel Xeon)."]}}